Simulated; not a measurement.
{"film": "amorphous In–Ga–Zn oxide (In:Ga:Zn = 2:1:1)", "defect": "one N in place of an O", "series": "N atoms in place of O in amorphous In–Ga–Zn oxide (In:Ga:Zn = 2:1:1), from site to site", "method": "Plane-wave PAW DFT in our DFT code, at the one k-point (¼, ¼, ¼) and at the film's own fixed lattice. r²SCAN found the structures, with the middle of a smooth cutoff at 330 eV in the searches and then at 540 eV. HSE06, DD-PBE0 and HISS are single points at those structures, at 510 eV. DD-PBE0 has 1/ε∞ = 0.267 of exact exchange, by the film's calculated ε∞, and HISS is a double range-separated hybrid. An even number of electrons was relaxed without spin, and then tested for a lower magnetic state in r²SCAN, but not in the hybrids. \"HSE06, relaxed\" is no single point, but has each structure converged again in HSE06. At each charge DFT relaxed starting structures about the site. Where a first round of those gave a form of the wanted sort, with an even number of electrons, a learned potential proposed more. The lowest form of that sort was taken, which needn't be the lowest in the cell. Where hops were searched, it then settled, step by step, into any lower minimum that it reaches with its charge kept, either over less than 0.2 eV or, if that minimum is no hop away, by a way no higher than its lowest hop. The film wasn't annealed about it. At −1 it's the ion N³⁻ at the chosen O's site, or within 2.5 Å of it. At 0 that N has one hole, and at +1 it's bonded to a neighbouring O, wherever the two then lie. A lone N with two holes, or one that is bonded to several O, wasn't searched. A single hole counts as trapped if two atoms have at least 0.45 of its spin in r²SCAN, by Hirshfeld's moments. r²SCAN tends to spread a hole, and to distort the film too little about it. It may find none where a hybrid would, and the hybrids' single points may bind one too weakly. That, or a missed form, would make the correlation energy U too low. A formation energy has the Fermi level at the same method's conduction edge, counts N from ½N₂ and O from ½O₂ at rest, and has Kumagai and Oba's correction for a charge's images. A level (q/q′) is the Fermi level at which those charges' lowest forms tie. Unless they say otherwise, levels are counted from the same method's conduction edge in the perfect cell, with its atoms at rest, so a positive one is in the band. The valence edge is that cell's highest filled level, and a level under it means that the holes would rather be in the band. Two charges' forms may lie at different places, and what is calculated from both then includes the energy of that move. The edges are from a 2×2×2 mesh through Γ. Electrons that spread over more than a quarter of the atoms are the band's, and give no value. Atoms' charges and spins, lengths and harmonic wavenumbers are r²SCAN's, the last with all but the defect's own atoms held. A free energy adds the ideal gases, those atoms' modes and an O₂'s spin states, less the chosen O's three modes for each O of the film that those atoms include or replace, and no other change in the film's vibrations or edges. To see whether the glass itself had relaxed, each of r²SCAN's forms was undone and relaxed, which can miss a gain. A form one hop away wasn't, and may include one. It's the end of a hop that was recorded, and others may end lower. In, Ga and Zn count as bonded to O, F or N within 2.65, 2.35 and 2.5 Å, and to Cl within 0.35 more. Two anions are bonded within 2.1 Å, or 2.3 with Cl. A metal's count of O leaves out an added O₂. Its bond to O is broken or made if it passes that length by 0.15 Å on both sides. Coordinates are in Å from the middle of the defect's anions, or from the O that has most of a lone hole, as are a form's distances to the chosen site and to other forms. The film's change leaves out any atom that is added or taken out, with its bonds.", "film's_making": "The film is modelled by 8 cubic, periodic and stoichiometric cells of 171 atoms, with no surface and no hydrogen of their own. A learned potential cooled each from a melt, at 10 K/ps from 1,900 to 700 K, at no pressure. r²SCAN relaxed the cells to zero pressure, though a cube keeps a shear stress of about 1 GPa, and aged them: it put a vacancy (neutral, and +2) or a proton at each O, or a hydride beside each metal atom, relaxed, undid that and relaxed again, and kept any form that was over 0.04 eV lower with no O–O or metal–metal bond. A wider search can still find lower ones. A sputtered or ALD film isn't made so, and its structure may differ.", "known_errors": "At 30 sites of ten such defects in three compositions, r²SCAN's search was repeated with up to twice the starts and other random shakes. Of their 55 forms, 51 kept their energy within 0.05 eV. The other four differed by 0.3 to 0.5 eV (20 to 35% of r²SCAN's mean gap), two each way, so a search can miss a lower form. In cells four times as large, relaxed again in r²SCAN at the lower cutoff and with no new search, 55 formation energies moved by 0.13 eV, and 39 levels by 0.12 (root mean squares; both about 9% of that gap). Those of charged added O, of two holes and of two trapped electrons moved by up to 0.5. At the same structures, 16 r²SCAN levels differed in VASP by 0.04 eV, and 47 formation energies by 0.08 (root mean squares; 3 and 6% of that gap). From each method's conduction edge, 27 two-electron levels of added O, and of N, F or Cl in an O's place, lay on average 0.60 eV higher in r²SCAN than in the RPA with G₀W₀'s edge, and 0.42 higher in HSE06 (20 and 14% of G₀W₀'s gap). DD-PBE0's and HISS's differed from the RPA's by 2 and 4% of it (root mean squares).", "lab_check": "No energy or level of this defect in an amorphous film was compared with a measurement, so those and their trends with composition are unchecked. In crystals, the enthalpies of making Zn₃N₂, GaN and InN from their metals' oxides and N₂, with O₂ given off, were compared with measured ones, at 298 K and with r²SCAN's harmonic modes. HSE06's were 8% too low (0.39 eV for each N; a root mean square), which misses our bar of 0.2 eV, DD-PBE0's 8%, r²SCAN's 6% and HISS's 3%. HSE06's changes between metals were off by 22% of the measured changes, within our bar of 50%. In crystalline ZnO, the (0/−1) level's depth under the conduction edge was compared with a measured optical threshold. HSE06's was 45% too shallow (0.95 eV), which misses our bar of 0.3 eV, r²SCAN's 72%, DD-PBE0's 30% and HISS's 27%, though a threshold can overstate a level's depth. There HSE06 puts most of the neutral form's hole on N, as is observed. The level's change between oxides is unchecked. HSE06's gap of amorphous InGaZnO₄ is 21% under measured ones, and DD-PBE0's and HISS's are 8 to 9% over.", "cell": {"atoms": "In36 Ga18 Zn18 O99", "side_Å": 13.0, "film's_density_g/cm³": 6.1}, "site": "cell 3, site 146 (InGaZn), an O that was chosen at random, apart from its cell's others", "that_O_in_the_perfect_film": {"its_metals_(and_how_many_O_each_has)": "Ga at 1.84 Å (5 O), Zn at 1.86 Å (4 O), In at 2.14 Å (6 O)", "Bader_charge_e": -1.29, "electron's_potential_energy_over_the_mean_at_O_eV": -0.17, "atoms_within_3.5_Å_of_it_xyz": "O 0.00 0.00 0.00; Ga -0.47 -0.90 1.54; Zn 1.82 0.15 -0.34; In -0.54 2.04 -0.35; O -1.26 -2.37 0.08; Ga -0.84 -1.99 -1.70; O -2.48 1.52 -0.01; O 0.01 2.55 1.69; O 0.89 -2.21 1.93; O -0.51 1.70 -2.51; O 0.15 0.09 3.15; O 2.80 -1.51 -0.81; O 0.45 -1.45 -2.97; O 1.44 2.94 -0.73; O -2.14 -1.21 2.31; O 2.45 0.91 -2.20; O 3.29 0.97 0.58; O -2.33 -1.06 -2.37"}, "cell's_gap_eV": {"r²SCAN": 1.32, "HSE06": 2.39, "DD-PBE0": 3.25, "HISS": 3.36, "HSE06, relaxed": 2.46}, "calculated_static_permittivity_in_the_correction": 13.8, "charges": [{"charge": "+1", "starting_structures": "42", "it_is": "N bonded to an O", "bonds": ["O–N at 1.474 Å"], "its_anions": [{"atom": "O", "its_metals_(and_how_many_O_each_has)": "Ga at 1.83 Å (4 O)", "Bader_charge_e": -0.85}, {"atom": "N", "its_metals_(and_how_many_O_each_has)": "Zn at 1.88 Å (2 O), Ga at 1.91 Å (3 O), In at 2.23 Å (5 O)", "Bader_charge_e": -0.89}], "from_the_chosen_site_Å": 0.84, "film's_change": {"furthest_move": "Ga by 1.36 Å", "move_over_0.5_Å": "1 Ga, 6 O, 2 Zn and 1 In", "bonds_broken": "3 In–O, 1 Ga–O and 3 Zn–O", "bonds_made": "3 In–O, 1 Ga–O and 2 Zn–O"}, "atoms_within_3.5_Å_xyz": "O -0.27 -0.66 -0.18; N 0.27 0.66 0.18; Ga -0.39 1.09 1.91; Ga -0.34 -1.05 -1.97; Zn 2.15 0.66 0.34; In -0.24 2.70 -0.56; O -1.96 0.17 2.00; O 0.87 -0.29 -3.09; O -1.94 -0.30 -2.56; O 1.80 -1.61 2.16; O 3.14 -0.67 -0.69; Zn 2.64 -2.10 0.46; O -0.12 2.98 1.68; In -3.21 -1.08 0.83", "its_own_atoms'_wavenumbers_cm⁻¹": [894, 664, 580, 526, 311, 190], "highest_filled_Kohn–Sham_level,_where_it's_over_the_valence_edge_and_lies_at_the_defect,_from_the_conduction_edge_eV": {"r²SCAN": -1.05, "HSE06": -2.02, "DD-PBE0": -2.87, "HISS": -2.92, "HSE06, relaxed": -1.98}, "formation_energy_eV": {"r²SCAN": 4.72, "HSE06": 4.71, "DD-PBE0": 5.07, "HISS": 5.07, "HSE06, relaxed": 4.78}, "of_which_the_images'_correction_in_r²SCAN_eV": 0.09, "to_add_for_a_free_energy_eV": {"against": "1 bar of N₂ and 0.2 bar of O₂"}}, {"charge": "0", "starting_structures": "8, of which 2 shared their charge with a band, or had no bond to hold it", "its_anions": [{"atom": "N", "its_metals_(and_how_many_O_each_has)": "Ga at 1.86 Å (4 O), Zn at 1.87 Å (3 O), In at 2.12 Å (5 O)", "Bader_charge_e": -1.17, "spin": 0.73}], "atoms_with_at_least_0.1_of_the_hole's_spin": [{"atom": "N", "its_metals_(and_how_many_O_each_has)": "Ga at 1.86 Å (4 O), Zn at 1.87 Å (3 O), In at 2.12 Å (5 O)", "Bader_charge_e": -1.17, "spin": 0.73, "is_the_defect's_own_atom": true}], "from_the_chosen_site_Å": 0.31, "film's_change": {"furthest_move": "O by 0.86 Å", "move_over_0.5_Å": "1 O", "bonds_made": "1 Ga–O and 1 Zn–O"}, "atoms_within_3.5_Å_xyz": "N 0.00 0.00 0.00; Ga -0.38 -1.08 1.47; Zn 1.81 -0.01 -0.48; In -0.55 1.97 -0.55; O 0.03 2.33 1.53; O -1.16 -2.54 -0.18; O 0.23 -0.12 3.07; Ga -0.83 -2.23 -1.99; O 0.94 -2.43 1.80; O -0.52 1.57 -2.75; O 1.54 2.73 -0.90; O -2.06 -1.48 2.15; O -2.62 1.95 -0.70; O 2.78 -1.67 -0.95; O 3.35 0.75 0.41; O 0.43 -1.48 -3.14", "formation_energy_eV": {"r²SCAN": 4.48, "HSE06": 4.59, "DD-PBE0": 4.6, "HISS": 4.67, "HSE06, relaxed": 4.6}}, {"charge": "−1", "starting_structures": "25", "it_is": "a nitride ion", "its_anions": [{"atom": "N", "its_metals_(and_how_many_O_each_has)": "Zn at 1.88 Å (3 O), Ga at 1.90 Å (4 O), Ga at 2.03 Å (4 O), In at 2.20 Å (5 O)", "Bader_charge_e": -1.56}], "from_the_chosen_site_Å": 0.37, "film's_change": {"furthest_move": "Ga by 0.37 Å", "bonds_made": "1 In–O"}, "atoms_within_3.5_Å_xyz": "N 0.00 0.00 0.00; Zn 1.86 0.25 -0.13; Ga -0.44 -0.68 1.72; Ga -0.66 -1.46 -1.25; In -0.47 2.14 -0.16; O -1.34 -2.25 0.40; O -2.46 1.82 0.18; O 0.92 -2.00 2.19; O 0.54 -1.20 -2.83; O -2.24 -0.77 -2.08; O -0.51 2.02 -2.37; O 0.03 2.75 1.89; O 0.18 0.32 3.35; O 2.48 1.11 -2.00; O 2.96 -1.47 -0.70; Zn 2.15 -2.55 0.77; O -2.12 -0.95 2.58", "its_own_atoms'_wavenumbers_cm⁻¹": [680, 552, 512], "highest_filled_Kohn–Sham_level,_where_it's_over_the_valence_edge_and_lies_at_the_defect,_from_the_conduction_edge_eV": {"r²SCAN": -1.07, "HSE06": -1.97, "DD-PBE0": -2.81, "HISS": -2.79, "HSE06, relaxed": -2.0}, "formation_energy_eV": {"r²SCAN": 3.81, "HSE06": 3.68, "DD-PBE0": 3.35, "HISS": 3.61, "HSE06, relaxed": 3.66}, "of_which_the_images'_correction_in_r²SCAN_eV": 0.08, "to_add_for_a_free_energy_eV": {"against": "1 bar of N₂ and 0.2 bar of O₂", "100 °C": -0.05}}], "between_the_charges'_forms_in_r²SCAN_Å": {"+1 and 0": 1.1, "+1 and −1": 0.6, "0 and −1": 0.7}, "levels_from_the_conduction_edge_eV": {"(+1/−1)": {"r²SCAN": -0.46, "HSE06": -0.51, "DD-PBE0": -0.86, "HISS": -0.73, "HSE06, relaxed": -0.56}, "(+1/0)": {"r²SCAN": -0.24, "HSE06": -0.11, "DD-PBE0": -0.47, "HISS": -0.41, "HSE06, relaxed": -0.18}, "(0/−1)": {"r²SCAN": -0.67, "HSE06": -0.92, "DD-PBE0": -1.25, "HISS": -1.06, "HSE06, relaxed": -0.94}}, "those_levels_over_the_valence_edge_eV": {"(+1/−1)": {"r²SCAN": 0.86, "HSE06": 1.87, "DD-PBE0": 2.39, "HISS": 2.63, "HSE06, relaxed": 1.9}, "(+1/0)": {"r²SCAN": 1.08, "HSE06": 2.28, "DD-PBE0": 2.77, "HISS": 2.95, "HSE06, relaxed": 2.28}, "(0/−1)": {"r²SCAN": 0.65, "HSE06": 1.47, "DD-PBE0": 2.0, "HISS": 2.3, "HSE06, relaxed": 1.52}}, "correlation_energy_U,_the_second_electron's_level_less_the_first's_eV": {"r²SCAN": -0.43, "HSE06": -0.8, "DD-PBE0": -0.78, "HISS": -0.66, "HSE06, relaxed": -0.76}, "stablest_of_these_charges_at_the_conduction_edge,_before_any_hop": {"r²SCAN": "−1", "HSE06": "−1", "DD-PBE0": "−1", "HISS": "−1", "HSE06, relaxed": "−1"}, "those_methods_agree_on_it": true, "formation_energy_of_this_site's_bare_vacancy,_before_any_settling_elsewhere,_by_charge_eV": {"+2": {"r²SCAN": 2.66, "HSE06": 2.87, "DD-PBE0": 3.65, "HISS": 4.09, "HSE06, relaxed": 3.02}, "0": {"r²SCAN": 3.57, "HSE06": 3.37, "DD-PBE0": 3.41, "HISS": 3.68, "HSE06, relaxed": 3.4}}, "energy_of_filling_it_from_½N₂,_with_electrons_at_the_conduction_edge_eV": {"from charge 0 to −1": {"r²SCAN": 0.24, "HSE06": 0.3, "DD-PBE0": -0.06, "HISS": -0.07, "HSE06, relaxed": 0.26}, "from charge +2 to −1": {"r²SCAN": 1.14, "HSE06": 0.81, "DD-PBE0": -0.31, "HISS": -0.48, "HSE06, relaxed": 0.64}}, "repeats": [{"method": "Exact exchange with RPA correlation in our DFT code, on r²SCAN's orbitals, with a screening cutoff of 200 eV and at the same k-point and structures. The program warns of so coarse a mesh, but in one InGaZnO₄ cell a 2×2×2 one moved a level and two barriers of vacancies or H by under 0.01 eV (about 1% of a barrier). The gap and the edge are G₀W₀'s, on r²SCAN, with a 2×2×2 mesh and a screening cutoff of 100 eV, and the images' correction is r²SCAN's.", "cell's_gap_eV": 2.67, "level_(+1/−1)_from_the_conduction_edge_eV": -0.98}], "notes": ["At charge +1, the film doesn't go back once the defect is undone, but in r²SCAN stays 0.22 eV over where it began."], "note_on_the_runs": "A run of rough relaxations has up to four, with the time of all and the steps of the longest.", "run_times": ["rough r²SCAN relaxations of a search, in our DFT code, 36 runs (171 atoms): 104 to 1,627 s each on 4 vCPUs (AMD EPYC, Intel Xeon).", "relaxations with a learned potential, and not DFT, 2 runs (171 atoms): 6 to 7 s each on one shared H100.", "r²SCAN relaxation and single point, in our DFT code, 6 runs (171 atoms): 162 to 412 s each on 8 vCPUs (AMD EPYC, AMD EPYC 9755).", "single points in HSE06, DD-PBE0, HISS, with the search for lower states, in our DFT code, 3 runs (171 atoms): 43 to 111 s each on one H100.", "HSE06 relaxation and single point, in our DFT code, 3 runs (171 atoms): 27 to 48 s each on one H100.", "r²SCAN force constants by finite differences, in our DFT code, 3 runs (171 atoms): 229 to 950 s each on 8 vCPUs (AMD EPYC, AMD EPYC 9755, Intel Xeon).", "the molecule N₂ in each method, with its modes, in our DFT code (2 atoms): 489 s on 8 vCPUs (Intel Xeon).", "the molecule O₂ in each method, in our DFT code (2 atoms): 291 s on 8 vCPUs (AMD EPYC).", "single point with r²SCAN, then GW, in our DFT code (171 atoms): 42 s on one H100.", "single point with r²SCAN, then the RPA, in our DFT code, 2 runs (171 atoms): 97 to 113 s each on one H100.", "rough r²SCAN relaxations of a search, in our DFT code (171 atoms): 52 s on 8 vCPUs (AMD EPYC).", "single points in HSE06, DD-PBE0, HISS, with the search for lower states, in our DFT code (171 atoms): 40 s on one H200.", "HSE06 relaxation and single point, in our DFT code (171 atoms): 24 s on one H200.", "single points in r²SCAN, HSE06, DD-PBE0, HISS, with the search for lower states, in our DFT code (171 atoms): 134 s on one H200.", "single points in HSE06, with the search for lower states, in our DFT code (171 atoms): 36 s on one H200."]}